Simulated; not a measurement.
{"molecule": "VCl", "what": "The cross section and rate for the ionisation of vanadium monochloride by electrons, with its polarisability, in the gas", "formula": "ClV", "about": "Each species is calculated as one molecule in vacuum, in its lowest form found. Molecules are chosen to fill series, and some have never been made.", "series": ["The ions of MCl, in the gas", "The ions of VX, in the gas", "The ions of VOₙCl, in the gas", "The ions of VClₙ, in the gas"], "method": {"structure": "The lowest form found of the neutral, a quintet, from starts that the learned potential OrbMol-v2 proposed. It was relaxed in ωB97X-D3(BJ), in PySCF.", "cross_section": "The binary-encounter-Bethe (BEB) model of Kim and Rudd (Phys. Rev. A 50, 3954), a formula with no fitted constant, on the binding and kinetic energies of Hartree–Fock orbitals from PySCF 2.15.1. Those are in def2-TZVP. The level with the largest share (61%) of the orbital that ωB97X-D3(BJ)'s ion lacks is moved to ωB97M-V's vertical ionisation energy, as is any that lies above that, and the others keep Hartree–Fock's energies, which are often too deep. The rates depend strongly on those levels, so they're rougher than the peak. It's the total over all the ions that a collision gives, but leaves out excitation followed by autoionisation. Orbitals of like energies are listed together. Atoms beyond Ne have that basis uncontracted, and SBKJC core potentials, after Huo and Kim (Chem. Phys. Lett. 319, 576). Ionisation from those cores is left out.", "on_G₀W₀'s_levels": "The same sum, on ωB97X-D3(BJ)'s orbitals in that basis, with their binding energies from PySCF's G₀W₀ (density-fitted, by analytic continuation), and with no level moved. Each estimates a band of the photoelectron spectrum, without spin–orbit coupling, though beyond about 20 eV a real band often breaks up into satellites. Levels that DFT puts deeper than 40 eV only keep DFT's energies, and are marked so. A level's make-up is Löwdin's, in the free atoms' orbitals. Each spin has levels of its own, which only roughly stand for the ion's multiplets.", "dipole_and_polarisability": "ωB97M-V without its VV10 term, in PySCF, with all electrons in x2c-TZVPPall and diffuse functions. The polarisability is the electronic part alone, from the dipole in small static fields."}, "checks_against_measurements": ["On 1 measured peak cross section of a transition metal's compound, BEB on Hartree–Fock's levels is off by 0.30 Å² (2.0%), but that is too few to judge. BEB on G₀W₀'s levels is off by 9.7%.", "The rates, and the cross sections away from the peak, aren't checked.", "On 23 measured first photoelectron bands of transition metals' compounds (mostly closed shells), G₀W₀ is off by a mean of 0.25 eV (2.6%) and at most 0.7 eV, which passes the limit of 5% that was set beforehand. Their deeper levels aren't checked.", "On 16 measured polarisabilities (of hydrides, halides, three metallocenes and OsO4), ωB97M-V is off by a mean of 0.31 Å³ (3.6%), which passes the limit of 6% that was set beforehand, as do its trends. It had no case like this one, so this counts as unchecked."], "doubts": ["Some of these results are doubtful; see the notes after them."], "vertical_ionisation_energy_eV": {"ωB97M-V": 7.48, "PBE0-D3(BJ)": 7.58, "r²SCAN-D4": 7.66, "B2GP-PLYP-D3(BJ)": 7.44, "CCSD(T)": 7.44}, "Hartree–Fock_orbitals_[binding_eV,kinetic_eV,electrons]": [[7.3, 13.0, 1, "moved to the ionisation energy"], [11.0, 39.7, 2], [11.4, 22.0, 2], [12.4, 25.2, 1], [12.7, 25.2, 1], [13.9, 125.2, 1], [14.2, 108.3, 2, "moved to the ionisation energy"], [27.7, 15.3, 2], [51.4, 73.6, 3], [59.1, 74.3, 3], [84.6, 40.5, 1], [91.0, 40.8, 1]], "BEB_cross_section_Å²": {"8 eV": 0.165, "10 eV": 0.815, "12 eV": 1.54, "15 eV": 3.03, "20 eV": 4.99, "30 eV": 7.07, "50 eV": 8.38, "70 eV": 8.46, "100 eV": 8.03, "200 eV": 6.28, "500 eV": 3.71, "1000 eV": 2.26}, "its_peak": {"eV": 62, "Å²": 8.49}, "BEB_rate_coefficient_for_Maxwellian_electrons_m³_per_s": {"kT = 2 eV": {"value": 9e-16, "with_the_methods'_highest_and_lowest_ionisation_energies": [8.1e-16, 9.2e-16]}, "kT = 3 eV": {"value": 4.7e-15, "with_the_methods'_highest_and_lowest_ionisation_energies": [4.4e-15, 4.8e-15]}, "kT = 5 eV": {"value": 2.1e-14, "with_the_methods'_highest_and_lowest_ionisation_energies": [2e-14, 2.1e-14]}, "kT = 10 eV": {"value": 8e-14, "with_the_methods'_highest_and_lowest_ionisation_energies": [7.8e-14, 8.1e-14]}}, "on_G₀W₀'s_levels": {"G₀W₀_levels_[binding_eV,kinetic_eV,electrons,make-up]": [[7.5, 39.6, 1, "67% V 4s, 30% V 3d"], [8.6, 98.0, 2, "66% V 3d, 31% Cl 3p"], [9.6, 121.1, 1, "99% V 3d"], [10.7, 22.7, 2, "95% Cl 3p"], [11.1, 44.7, 2, "68% Cl 3p, 32% V 3d"], [11.5, 26.5, 1, "89% Cl 3p"], [11.7, 29.4, 1, "85% Cl 3p"], [23.1, 15.5, 2, "93% Cl 3s"], [45.5, 73.0, 3, "100% V 3p", "DFT's"], [49.3, 73.7, 3, "100% V 3p", "DFT's"], [73.2, 40.2, 1, "100% V 3s", "DFT's"], [76.6, 40.5, 1, "100% V 3s", "DFT's"]], "BEB_cross_section_Å²": {"8 eV": 0.0527, "10 eV": 0.409, "12 eV": 1.14, "15 eV": 2.64, "20 eV": 4.55, "30 eV": 6.78, "50 eV": 8.3, "70 eV": 8.54, "100 eV": 8.21, "200 eV": 6.52, "500 eV": 3.87, "1000 eV": 2.36}, "its_peak": {"eV": 68, "Å²": 8.54}, "BEB_rate_coefficient_for_Maxwellian_electrons_m³_per_s": {"kT = 2 eV": 6e-16, "kT = 3 eV": 3.6e-15, "kT = 5 eV": 1.8e-14, "kT = 10 eV": 7.5e-14}, "agreement": "Its first level, at 7.52 eV, is 1% above ωB97M-V's vertical ionisation energy. Its peak is 1% above that on Hartree–Fock's levels, and its rate at kT = 3 eV is 23% below theirs."}, "in_ωB97M-V": {"dipole_moment_D": 4.6, "mean_polarisability_Å³": 11.5}, "atoms_in_ωB97X-D3(BJ)_Å": "V 0.000 0.000 0.000; Cl -0.075 0.778 2.096", "notes_on_the_results": {"doubts": ["The lowest state of VCl⁺ at the neutral's structure differs from the neutral's by more than one electron's orbital, so a spectrum's first strong band may be another's."]}, "run_times": ["ωB97X-D3(BJ) relaxations of a neutral species, with its vibrations, and its single points in four functionals and with spin–orbit coupling, and its ions at that structure, its Hartree–Fock orbitals and its dipole in small fields, in PySCF (2 atoms): 457 s on 4 vCPUs (AMD EPYC).", "ωB97X-D3(BJ) single points of a neutral and its cation, with the neutral's Hartree–Fock orbitals and G0W0 levels, in PySCF (2 atoms): 36 s on 4 vCPUs (AMD EPYC)."]}